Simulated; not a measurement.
{"formula": "La4Co", "space_group": "I4_1/amd", "property": "electric field gradients and quadrupole couplings", "method": {"name": "r²SCAN", "program": "dft", "known_error": "In our tests on 74 crystals, 83 quadrupole couplings of various elements lay typically 10% from the measured ones, and within 25% four times in five, though small ones can be far off."}, "notes": ["The gradients are for atoms at rest. Vzz is the tensor's principal value of largest size. A coupling is the size of eQVzz/h, for the isotope's tabulated quadrupole moment Q (Stone, IAEA, INDC(NDS)-0833, 2021)."], "caution": "Some of these results are doubtful; see the notes after them.", "values": {"sites": {"La": {"Vzz_1e21_V_per_m2": 10.4, "asymmetry": 0.29, "isotope": "139La", "quadrupole_coupling_size_MHz": 51.9, "highest_NQR_line_MHz": 11.0}, "Co": {"Vzz_1e21_V_per_m2": -11.6, "asymmetry": 0.0, "Vzz_axis": "along c", "isotope": "59Co", "quadrupole_coupling_size_MHz": 117, "highest_NQR_line_MHz": 25.2}}}, "structure": {"origin_choice": 2, "cell": {"a": 8.68, "c": 8.733}, "sites": [["La", "16h", 0, 0.0375, 0.2086], ["Co", "4a", 0, 0.75, 0.125]], "relaxed_in": "r²SCAN", "starting_structure": "a calculated one from the Alexandria database"}, "ground_state": {"method": "r²SCAN", "program": "dft", "energy_above_hull_meV_per_atom": 0, "magnetic_order": "none"}, "notes_on_the_results": {"notes": ["By Löwdin's projections, Co's d orbitals hold 7.96 electrons, and dxy + dx²−y² − (dxz + dyz)/2 − dz² is −0.03, with z along the axis of Vzz. These counts move charge from anions to cations, so they compare only between sites with like neighbours, and to about 0.03 electron. A positive imbalance makes Vzz more positive, but uneven p orbitals, which aren't counted, often outweigh it.", "At La, a coarser mesh of k-points may change the gradient by up to a quarter, or by 0.04 × 10²¹ V/m² where it is small."]}, "run_times": {"this_property": ["r²SCAN single point with electric field gradients, 2 runs (10 atoms): 12 s (576 k-points) and 22 s (11×11×11 k-mesh) on 16 vCPUs (AMD EPYC).", "r²SCAN single point (10 atoms, 256 k-points): 36 s on 4 vCPUs (AMD EPYC).", "Together these used 11 vCPU-minutes."]}}